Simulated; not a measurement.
{"formula": "Sr2VN3", "space_group": "C2/c", "property": "point defect", "of": {"defect": "Si on N's site", "site": ["N", "8f", 0.2239, 0.3399, 0.3666]}, "method": {"name": "r²SCAN supercell at one k-point, searched from several starting structures in PBEsol, relaxed in VASP, given its energies by single points in our DFT code, corrected for its size, and set against HSE06's band edges", "program": "VASP 6.6.1 for the supercells' structures, with our DFT code for their energies, our DFT code for the band edges and the permittivity, and pydefect 0.10.1 for the correction", "known_error": "Twenty-four acceptors' levels were 0.26 eV from measured ones on average, and mostly too deep; formation energies were 0.5 eV off for Schottky and Frenkel pairs, nearly all in halides, and a like calculation of neutral oxygen vacancies was 0.8 eV off. All those tests but the oxygen vacancies' had VASP's energies for the supercells, and not our DFT code's. The cells weren't relaxed again in our DFT code, which would usually change the energies only slightly. A capture's relaxation and emission peak are more sensitive to that."}, "notes": ["The remaining notes are on the crystal's structure and ground state.", "The gap in r²SCAN is typically 20 to 30% too narrow, by our tests."], "caution": "Some of these results are doubtful; see the notes after them.", "values": {"host_band_gap_eV": 2.54, "stable_charges": null, "transition_levels": [{"charges": "+3/+2", "above_valence_band_eV": null, "below_conduction_band_eV": null}, {"charges": "+2/+1", "above_valence_band_eV": null, "below_conduction_band_eV": null}, {"charges": "+1/-1", "above_valence_band_eV": null, "below_conduction_band_eV": null}], "formation_energy_with_fermi_level_at_valence_band_top_eV": {"+3": null, "+2": null, "+1": null, "0": 3.07, "-1": 4.81}, "formation_energy_with_fermi_level_in_mid_gap_eV": null, "growth_for_these_energies": {"favours_the_defect": "most", "chemical_potentials_from_elements_at_0_K_eV": {"Si": -0.7, "N": -2.23}, "in_equilibrium_with": ["solid SrSi from the Materials Project", "solid SrSiN₂ from the Materials Project", "solid V₁₀Si₆N (structure by analogy)"]}, "unpaired_electrons": {"+3": null, "+2": null, "+1": null, "-1": 0}, "capture_of_a_carrier": {"charge_before": -1, "captures": "hole", "zero_phonon_line_eV": 1.74, "relaxation_energy_eV": 0.38, "mean_phonon_energy_meV": 63, "huang_rhys_factor": null, "classical_barrier_to_nonradiative_capture_eV": null, "emission_peak_if_radiative_eV": 1.36, "emission_width_at_300_K_eV": 0.4}}, "structure": {"cell": {"a": 5.703, "b": 10.987, "c": 12.296, "beta": 90.75}, "sites": [["Sr", "8f", 0.2456, 0.1109, 0.4228], ["Sr", "8f", 0.2464, 0.1973, 0.8539], ["V", "8f", 0.2449, 0.4978, 0.3359], ["N", "4e", 0, 0.0237, 0.25], ["N", "4e", 0, 0.5516, 0.25], ["N", "8f", 0.2239, 0.3399, 0.3666], ["N", "8f", 0.2394, 0.0894, 0.0467]], "relaxed_in": "r²SCAN", "starting_structure": "a calculated one from the Materials Project"}, "ground_state": {"method": "r²SCAN", "program": "our DFT code", "energy_above_hull_meV_per_atom": 0, "magnetic_order": "none"}, "notes_on_the_results": {"notes": ["Charges from +3 to −1 were calculated, in a supercell of 72 atoms whose images lie 10.2 Å apart. There, at one mean-value k-point, away from Γ, VASP relaxed 20 defect structures with PBEsol, and then, with r²SCAN, the best at each charge that the defect held. A relaxation stops, often at its first step in the second functional, once it is predicted to gain under 4 meV more in the first or 8 meV in the second, and that gain is counted. One that runs out of steps may have up to 50 meV left. The size correction (after Kumagai and Oba) uses a static permittivity of 15 to 25 by axis. Of three sites it is on the one that is lowest at a charge of −1, by 0.09 and 0.27 eV in PBEsol. Its other charges were started only there, and on another site its levels may differ. Of the four sites that N has, only three were calculated.", "Aligned by the mean electrostatic potential, HSE06's valence-band top lies 0.40 eV below r²SCAN's, and its conduction-band bottom 0.28 eV above r²SCAN's, whose gap is 1.85 eV with the supercell's settings. Unless it is said below, a deep level stays put while those edges move, so its depth changes by that edge's shift.", "The formation energies and levels are from single points in our DFT code with r²SCAN, at the same k-point, on the structures that VASP relaxed: the perfect cell's and the defect's at charges of +3, +2, +1, 0 and −1, and also as the trapped electron distorts it. The elements' energies are our DFT code's too, as the chemical potentials are. The structures, the spins, the orbitals that decide which states count and the relaxation that follows a capture are VASP's. So are r²SCAN's own gap and band edges above.", "A charge between +1 and −1 may be stable too.", "At a charge of −1, it has 1 V at 2.23 Å and 5 Sr at 2.79 to 3.12 Å, where N had 1 V at 1.78 Å and 5 Sr at 2.61 to 3.01 Å. At a charge of +1, it has 1 N at 1.87 Å, where N had 1 V at 1.78 Å (of which 1 V is now 2.30 Å away), and lies 1.0 Å off the site, and one N atom has moved 1.0 Å towards the defect's site. At a charge of +2, with one unpaired electron and 32% of the atoms' spin on one Si, it has 1 N at 1.80 Å, where N had 1 V at 1.78 Å (of which 1 V is now 2.35 Å away), and lies 1.0 Å off the site, and one N atom has moved 1.0 Å towards the defect's site. At a charge of +3, it has 2 N at 1.78 to 1.85 Å, where N had 1 V at 1.78 Å (of which 1 V is now 2.41 Å away), and lies 1.3 Å off the site, and one N atom has moved 2.1 Å towards the defect's site.", "At a charge of −1 the defect can capture a hole from the valence-band top, which frees 1.74 eV. The atoms then move, by 2.7 amu^½ Å in mass-weighted distance, and give 0.38 eV to phonons, so the emission peaks at 1.36 eV. Of that relaxation, 0.19 eV is the correction for the cell's size, mostly for the ions' polarisation beyond it. The motion and its forces are only those within the cell. By the forces that set off that motion, the phonons' mean energy is 63 meV. That makes the band 0.36 eV wide at half its height in the cold, and 0.40 eV at 300 K. The classical barrier to capture and the Huang–Rhys factor are too sensitive to the small forces that were left on the initial structure to be given. Any error in HSE06's gap passes into these energies. This capture is at the level (0/−1), 1.74 eV above the valence-band top and 0.79 eV below the conduction-band bottom. That isn't among the levels above, since the state at a charge of 0 didn't come out stable. In that state, with one unpaired electron and 43% of the atoms' spin on one Si, it has 1 V at 2.28 Å and 4 Sr at 2.82 to 2.94 Å, where N had 1 V at 1.78 Å and 4 Sr at 2.61 to 2.76 Å. Stiff modes rule the phonons' mean energy, and far softer ones the atoms' motion, so a Huang–Rhys factor made from that energy couldn't be trusted. In our tests in GaN, this method's emission peaks were 0.15 to 0.9 eV too low.", "N₂ is taken as no richer than at 1000 K and 1 bar, and all else is at 0 K. With the Fermi level near enough to the valence-band top its energy is below zero, so it would form until it had pushed the Fermi level back.", "Only the nearest neighbours are listed, so longer bonds may be left out. HSE06 often makes so wide a gap too narrow, by a few tenths of an eV or, in the widest, by over 2 eV, so levels may lie further from one edge or both than is given, and one just inside the true gap may be missed. The edges' error also passes into the formation energies of charged states, and of those with a shallow or localised carrier.", "With two or more holes, this defect may have a lower structure than the search found, since the atoms around it can then bond or move in more ways than were tried. So the values that this is likeliest to change aren't given, and the others are for the structures that were found."]}, "run_times": {"this_property": ["Our DFT code, r²SCAN single point, 8 runs: from 16 s (24 atoms, 30 k-points) to 2.5 min (72 atoms, 1 k-point, charged cell) on 4 vCPUs, summing to 6.2 min.", "Our DFT code, HSE06 single point with band energies (24 atoms, 30 k-points, bands at 5 k-points): 4.6 min on 16 vCPUs (AMD EPYC).", "Our DFT code, r²SCAN single point with band energies (24 atoms, 75 k-points, bands at 4 k-points): 12 s on 16 vCPUs (AMD EPYC).", "Our DFT code, r²SCAN single point with band energies (24 atoms, 75 k-points, bands at 13 k-points): 3.2 min on 4 vCPUs (Intel Xeon).", "Our DFT code, r²SCAN DFPT Γ-point phonons, permittivity and Born charges with their ground state (24 atoms, 48 k-points, further k-points of its own for the field's response): 99 s on 16 vCPUs (AMD EPYC).", "pydefect, finite-size charge corrections, 26 runs: 2 to 3 s each on 4 vCPUs (AMD EPYC), summing to 63 s.", "Its runs, timed or not, include those on the perfect crystal, and any on an element, but not those behind its hull of competing phases."]}}